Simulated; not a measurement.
{"material": "amorphous SiO₂/largely crystalline HfO₂ with an oxide layer of 75% Sr and 25% B", "family": "dipole layers between amorphous silica and largely crystalline hafnia", "design": {"dopant": "B", "codopant": "Sr", "share": 75}, "added_cations_1e14_per_cm2": {"B": 1.81, "Sr": 5.44}, "method": "Learned potentials made this structure. NEP89 quenched the two films, and PET-MAD relaxed them, and then, with every mass set to 25 u, melted the middle of the stack at 5000 K, held it at 3200 K for 4.5 ps, cooled it to 1400 K in 9 ps and then to 100 K, and relaxed it. r²SCAN at 500 eV (PAW, Γ point, dipole correction) then relaxed it for up to 12 steps, towards 0.12 eV/Å. Atoms tagged 0 stayed where the potentials put them, and those tagged 2 moved as one body. The undoped stacks' and crystalline oxides' values were calculated beforehand in the DFT code, with the same PAW files. A threshold shift is the vacuum step of a blank, which is the same stack with a layer of HfO₂, less this stack's.", "check_against_measurements": "This method missed its check: for six elements, differences between mean shifts were 0.32 V off, where 0.25 was allowed and predicting no change gives 0.44. That supports a large change's direction, and not its size. The other quantities are unchecked. No measured shift was compared for B. Measured with Sr alone, in other stacks: the most negative of five caps of unknown dose (Kirsch et al., Applied Physics Letters, 2008), whose shifts were 0.25 to 0.6 V in size (Sivasubramani et al., VLSI Symposium 2007).", "limits": "There is no silicon channel, gate metal or fixed charge, and the layer was put at the interface by hand. The potentials have no explicit long-range electrostatics. PET-MAD's energies favour large dipoles more than r²SCAN's do, so it probably exaggerates differences between layers. The slab's free faces can set its gap. The melt's height is fixed by an assumed volume for each oxide, which the added thickness mostly repeats.", "note": "This is one small glass. Its step scatters from glass to glass by 0.6 to 1.2 V, depending on the layer, so only the mean of many is a prediction. A state's shares are as the DFT code divides it among the atoms, and another division would give other shares.", "zero_of_the_shifts": "The blank only adds HfO₂ to HfO₂, which should shift nothing, yet its vacuum step lies 0.26 ± 0.05 V from that of the stack with no layer, for an unknown cause. So the zero of these shifts is unsure by about that much, and those from the blank were mostly more negative than the measured ones.", "threshold_shift_of_all_cells_V": {"mean": -0.932, "standard_error": 0.089, "cells": 127, "mean_from_the_stack_with_no_layer": -0.661}, "r2SCAN": {"vacuum_step_hafnia_less_silica_eV": -1.624, "slab_gap_eV": 3.984, "highest_filled_state_shares": {"O": 0.95, "Si": 0.04, "Hf": 0.0, "B": 0.0, "Sr": 0.01}, "lowest_empty_state_shares": {"O": 0.43, "Si": 0.0, "Hf": 0.52, "B": 0.0, "Sr": 0.04}, "threshold_shift_V": -0.021, "largest_force_left_eV_per_angstrom": 0.118, "dopants": {"B": {"effective_coordination_number": 2.91, "oxygen_bond_angstrom": 1.38, "share_of_its_oxygens_on_Si": 0.33, "share_of_its_oxygens_on_Hf": 0.5}, "Sr": {"effective_coordination_number": 5.11, "oxygen_bond_angstrom": 2.538, "share_of_its_oxygens_on_Si": 0.54, "share_of_its_oxygens_on_Hf": 0.46}}, "Si_O_Si_bridges": 43, "oxygens_on_one_Si": 10, "O_O_bonds": 0}, "structure_from_the_learned_potentials": {"cell_angstrom": [10.5, 10.5, 29.0], "elements": "O Si Si O O Si Si O O Si O O Si O O O O O Si O O O O O O O O O Si O O Si O O O Si Si O O O Si O O O Si O O Si O O Si Si Si O Si O O O O Si O O Si Si Si O Si Si O O O O O O Hf O Hf Hf O O O O Hf Hf O Hf O O O O O O Hf Hf O O Hf Hf O O Hf O O Hf Hf O O O O Hf Hf O O Hf O O Hf O O O O O Hf O O Hf O Hf O Hf O O O O Hf O O O Hf O O O O Hf O B O Sr O Sr O O Sr B O Sr Sr O Sr O O", "tags": "01110100000101101000111101010101000000001111011110100011100101011101100111221122212122111222121122112212222111121121112212121211122222121122112111111111111111111", "positions_angstrom": [[0.079, 10.281, 7.767], [5.717, 3.311, 13.09], [6.397, 6.202, 13.196], [0.742, 3.523, 9.911], [1.404, 2.57, 7.563], [6.992, 3.083, 9.199], [5.028, 10.358, 7.131], [2.867, 2.865, 5.453], [10.083, 4.404, 7.787], [9.795, 4.608, 6.175], [2.537, 8.238, 8.536], [3.969, 5.343, 9.794], [1.362, 2.436, 5.942], [8.249, 8.44, 12.088], [3.961, 0.73, 10.866], [9.0, 10.304, 5.608], [5.919, 7.418, 14.04], [5.268, 10.115, 8.71], [1.043, 3.939, 8.363], [8.203, 4.44, 5.824], [8.482, 9.577, 9.757], [8.038, 6.066, 13.096], [10.062, 1.146, 9.815], [0.665, 9.092, 10.173], [4.459, 1.349, 6.828], [9.021, 7.927, 14.662], [0.972, 0.906, 5.551], [6.282, 9.997, 11.111], [0.024, 10.211, 6.13], [1.519, 4.818, 12.661], [4.045, 9.175, 6.598], [5.238, 4.976, 10.726], [6.815, 3.069, 7.607], [0.403, 8.743, 5.608], [2.076, 5.134, 7.968], [9.358, 0.05, 8.819], [3.682, 5.298, 8.19], [0.218, 3.483, 5.415], [10.279, 6.094, 5.726], [7.656, 1.917, 5.488], [2.683, 7.704, 14.625], [10.427, 6.937, 12.683], [6.015, 4.731, 13.88], [9.782, 2.722, 11.912], [0.621, 7.326, 6.348], [4.797, 2.478, 14.066], [5.742, 6.165, 11.68], [5.355, 0.458, 10.137], [6.221, 1.826, 9.847], [2.228, 7.192, 6.138], [8.938, 7.436, 13.136], [4.264, 2.882, 6.299], [7.805, 0.562, 6.353], [8.265, 0.832, 7.898], [8.614, 1.957, 12.757], [4.845, 3.729, 11.742], [8.525, 3.207, 9.67], [6.435, 10.212, 6.349], [4.238, 3.925, 7.556], [1.361, 6.313, 12.144], [4.31, 6.599, 7.437], [1.464, 6.691, 10.523], [3.308, 7.849, 7.147], [9.89, 2.658, 10.29], [1.107, 7.855, 9.3], [8.487, 0.474, 12.145], [7.058, 3.302, 6.036], [7.875, 9.749, 11.254], [2.547, 7.194, 13.009], [5.545, 3.432, 5.42], [0.199, 7.421, 7.933], [6.386, 4.482, 9.736], [9.63, 7.258, 19.883], [7.17, 8.94, 17.772], [4.133, 3.764, 22.059], [0.251, 3.766, 23.534], [5.758, 9.006, 19.412], [3.121, 7.271, 17.97], [5.548, 5.518, 21.576], [3.018, 5.513, 21.771], [2.692, 0.262, 23.582], [4.472, 9.049, 17.86], [6.796, 2.013, 23.16], [0.558, 5.538, 19.405], [8.27, 5.514, 21.772], [6.797, 9.012, 23.16], [7.238, 5.522, 17.816], [9.645, 0.207, 19.903], [6.923, 7.26, 19.699], [7.942, 7.262, 23.584], [5.502, 3.766, 23.532], [5.545, 2.016, 21.574], [3.101, 3.76, 18.403], [1.548, 9.011, 23.161], [8.448, 3.269, 16.074], [3.335, 9.212, 14.266], [1.547, 5.512, 23.162], [4.134, 7.264, 22.061], [6.92, 3.79, 19.676], [6.902, 0.218, 19.641], [1.547, 2.013, 23.16], [0.251, 0.266, 23.533], [4.395, 3.758, 19.971], [9.384, 3.764, 22.06], [9.383, 7.265, 22.06], [0.25, 7.268, 23.536], [0.296, 2.017, 21.576], [9.647, 3.864, 19.882], [9.199, 1.94, 14.26], [8.362, 7.267, 18.3], [5.794, 5.495, 19.417], [3.02, 9.012, 21.772], [8.524, 0.76, 16.141], [8.426, 3.73, 18.237], [7.942, 0.262, 23.582], [9.679, 2.011, 18.112], [8.377, 0.316, 18.222], [1.66, 3.805, 19.811], [2.692, 7.26, 23.584], [3.019, 2.015, 21.771], [7.141, 2.058, 17.953], [8.269, 9.014, 21.772], [3.113, 0.304, 18.053], [2.693, 3.763, 23.585], [1.663, 7.263, 19.536], [9.383, 0.264, 22.058], [3.155, 0.338, 15.978], [5.772, 2.002, 19.464], [4.376, 0.289, 19.816], [4.132, 0.264, 22.059], [5.5, 0.268, 23.532], [0.298, 5.518, 21.577], [8.269, 2.015, 21.77], [5.5, 7.267, 23.535], [0.573, 9.02, 19.397], [0.297, 9.017, 21.576], [1.678, 0.244, 19.594], [1.196, 7.662, 15.203], [6.798, 5.512, 23.161], [5.548, 9.017, 21.577], [4.371, 7.21, 19.723], [3.604, 7.178, 15.872], [7.943, 3.762, 23.584], [0.588, 2.0, 19.493], [1.963, 2.098, 17.929], [8.689, 2.004, 15.566], [7.168, 2.689, 12.694], [5.778, 3.643, 16.158], [9.738, 5.601, 17.795], [10.443, 9.69, 15.489], [4.541, 5.219, 17.832], [9.681, 9.02, 17.869], [2.527, 9.492, 11.664], [2.812, 10.482, 14.714], [1.983, 0.59, 13.837], [2.611, 2.665, 12.519], [10.33, 5.702, 15.227], [1.953, 9.025, 17.787], [5.577, 8.971, 15.636], [1.989, 5.433, 17.819], [4.477, 2.178, 17.88]]}, "structure_after_r2SCAN": {"cell_angstrom": [10.5, 10.5, 29.0], "elements": "O Si Si O O Si Si O O Si O O Si O O O O O Si O O O O O O O O O Si O O Si O O O Si Si O O O Si O O O Si O O Si O O Si Si Si O Si O O O O Si O O Si Si Si O Si Si O O O O O O Hf O Hf Hf O O O O Hf Hf O Hf O O O O O O Hf Hf O O Hf Hf O O Hf O O Hf Hf O O O O Hf Hf O O Hf O O Hf O O O O O Hf O O Hf O Hf O Hf O O O O Hf O O O Hf O O O O Hf O B O Sr O Sr O O Sr B O Sr Sr O Sr O O", "tags": "01110100000101101000111101010101000000001111011110100011100101011101100111221122212122111222121122112212222111121121112212121211122222121122112111111111111111111", "positions_angstrom": [[0.079, 10.281, 7.767], [5.654, 3.202, 12.914], [6.259, 6.139, 13.141], [0.754, 3.507, 9.914], [1.404, 2.57, 7.563], [7.0, 3.145, 9.187], [5.028, 10.358, 7.131], [2.867, 2.865, 5.453], [10.083, 4.404, 7.787], [9.795, 4.608, 6.175], [2.537, 8.238, 8.536], [3.91, 5.356, 9.784], [1.362, 2.436, 5.942], [8.051, 8.366, 11.988], [3.934, 0.883, 10.712], [9.0, 10.304, 5.608], [5.818, 7.317, 14.061], [5.268, 10.115, 8.71], [1.043, 3.939, 8.363], [8.203, 4.44, 5.824], [8.444, 9.599, 9.743], [7.879, 5.969, 12.95], [10.046, 1.162, 9.804], [0.603, 9.082, 10.116], [4.459, 1.349, 6.828], [8.816, 7.833, 14.526], [0.972, 0.906, 5.551], [6.232, 10.098, 11.116], [0.024, 10.211, 6.13], [1.462, 4.88, 12.582], [4.045, 9.175, 6.598], [5.204, 4.997, 10.666], [6.815, 3.069, 7.607], [0.403, 8.743, 5.608], [2.076, 5.134, 7.968], [9.358, 0.05, 8.819], [3.682, 5.298, 8.19], [0.218, 3.483, 5.415], [10.279, 6.094, 5.726], [7.656, 1.917, 5.488], [2.427, 7.902, 14.31], [10.246, 6.873, 12.515], [5.848, 4.639, 13.706], [9.753, 2.704, 11.888], [0.621, 7.326, 6.348], [4.699, 2.335, 13.828], [5.592, 6.204, 11.636], [5.35, 0.538, 10.082], [6.265, 1.865, 9.816], [2.228, 7.192, 6.138], [8.761, 7.341, 13.004], [4.264, 2.882, 6.299], [7.805, 0.562, 6.353], [8.265, 0.832, 7.898], [8.583, 1.92, 12.699], [4.828, 3.678, 11.568], [8.53, 3.269, 9.66], [6.435, 10.212, 6.349], [4.238, 3.925, 7.556], [1.216, 6.334, 11.998], [4.31, 6.599, 7.437], [1.321, 6.616, 10.375], [3.308, 7.849, 7.147], [9.871, 2.672, 10.272], [1.074, 7.847, 9.26], [8.511, 0.391, 12.168], [7.058, 3.302, 6.036], [7.81, 9.745, 11.224], [2.355, 7.332, 12.745], [5.545, 3.432, 5.42], [0.199, 7.421, 7.933], [6.38, 4.557, 9.678], [9.006, 7.349, 19.41], [6.597, 9.063, 17.354], [3.49, 3.87, 21.588], [-0.392, 3.872, 23.063], [5.149, 9.115, 18.955], [2.572, 7.409, 17.518], [4.905, 5.624, 21.106], [2.376, 5.619, 21.3], [2.05, 0.368, 23.111], [3.907, 9.226, 17.369], [6.154, 2.119, 22.689], [-0.063, 5.657, 18.948], [7.627, 5.62, 21.301], [6.154, 9.118, 22.689], [6.625, 5.599, 17.374], [9.028, 0.33, 19.452], [6.315, 7.362, 19.209], [7.299, 7.368, 23.113], [4.859, 3.872, 23.061], [4.903, 2.122, 21.103], [2.464, 3.881, 17.946], [0.905, 9.117, 22.69], [7.759, 3.269, 15.682], [3.136, 9.391, 13.971], [0.904, 5.618, 22.691], [3.491, 7.37, 21.59], [6.285, 3.895, 19.223], [6.274, 0.311, 19.234], [0.904, 2.119, 22.689], [-0.391, 0.372, 23.062], [3.757, 3.851, 19.512], [8.742, 3.87, 21.589], [8.741, 7.371, 21.589], [-0.392, 7.374, 23.065], [-0.346, 2.123, 21.105], [9.024, 3.933, 19.413], [9.085, 1.932, 14.237], [7.763, 7.353, 17.806], [5.188, 5.604, 18.965], [2.377, 9.118, 21.301], [7.746, 0.758, 15.723], [7.798, 3.824, 17.787], [7.3, 0.368, 23.111], [9.076, 2.082, 17.6], [7.739, 0.394, 17.812], [1.036, 3.946, 19.342], [2.049, 7.366, 23.113], [2.376, 2.121, 21.3], [6.524, 2.134, 17.573], [7.626, 9.12, 21.301], [2.492, 0.427, 17.619], [2.05, 3.869, 23.114], [1.058, 7.344, 19.069], [8.74, 0.37, 21.588], [2.363, 0.495, 15.56], [5.127, 2.096, 19.027], [3.744, 0.398, 19.373], [3.49, 0.37, 21.588], [4.858, 0.374, 23.062], [-0.344, 5.624, 21.106], [7.627, 2.121, 21.299], [4.858, 7.373, 23.064], [-0.025, 9.122, 18.953], [-0.345, 9.123, 21.105], [1.049, 0.372, 19.138], [0.941, 7.976, 14.858], [6.155, 5.618, 22.69], [4.905, 9.123, 21.106], [3.762, 7.358, 19.26], [3.274, 7.256, 15.525], [7.3, 3.868, 23.113], [-0.05, 2.118, 19.018], [1.33, 2.232, 17.481], [8.144, 2.015, 15.299], [7.124, 2.615, 12.549], [5.198, 3.71, 15.846], [9.127, 5.684, 17.354], [10.002, 9.848, 15.154], [3.905, 5.342, 17.427], [9.105, 9.124, 17.436], [2.529, 9.585, 11.395], [2.4, 10.619, 14.264], [1.757, 0.665, 13.224], [2.502, 2.732, 12.118], [10.324, 5.817, 15.11], [1.38, 9.136, 17.39], [5.339, 9.22, 15.208], [1.347, 5.554, 17.268], [3.84, 2.274, 17.434]]}, "run_times": ["melt and quench of 2 cells with the learned potential PET-MAD, 64 runs (161 atoms): 2,542 to 6,473 s each on 4 vCPUs (AMD EPYC, Intel Xeon).", "r²SCAN relaxation, 127 runs (161 atoms): 115 to 875 s each on 16 vCPUs (AMD EPYC, Intel Xeon).", "HSE06 single point, 4 runs (161 atoms): 391 to 465 s each on 16 vCPUs (AMD EPYC)."]}